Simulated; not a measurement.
{"formula": "Sr4HgF10", "space_group": "I4/m", "property": "orbital make-up of the electronic states", "method": {"name": "r²SCAN, with Löwdin's projections of the states", "program": "our DFT code", "known_error": "In our tests on 61 crystals, our DFT code and VASP agreed within 0.05 eV on a centre and 1 point on a share nine times in ten, but another choice of orbitals often changes a share by 10 to 60% of itself, and typically moves a centre by 0.1 eV, or by 0.3 for an early metal's d and 0.7 for a metal's p."}, "notes": ["Our DFT code projects the states on free atoms' orbitals, made orthogonal by Löwdin's method, and our own script averages over energy, so counts and shares are approximate.", "A shell's centre is the mean energy of the middle 80% of its filled states, over all its element's atoms, and its marks are the means around their 10% and 90% points. Its count includes its share of the bonds, so a formally empty shell has one too.", "What a shell has below the lowest energy that is counted, as in the 2s bands of N, O and F, is left out, so its count can be short.", "Energies are from the valence-band top, and states are counted down to −12 eV, or −17 for Hg 5d. A shell may have gaps between its marks, so its centre is a mean and needn't be a level. Weight in a distant band can pull a mark far out, and the centre too.", "The shares of the highest filled and the lowest empty state are means over any states that are degenerate with them. Those within 0.3 eV can differ, since a flatter band nearby can outweigh that state.", "The empty d shell of Sr is projected on for the shares, and not for the counts.", "The d shell of Sr is wide enough to take in part of the neighbours' states, so its weight in the filled states can be too high.", "These states are calculated without spin–orbit coupling, which would split Hg 5d.", "The remaining notes are on the crystal's structure and ground state.", "The gap of a halide in r²SCAN is typically 25 to 35% too narrow, by our tests.", "With spin–orbit coupling a gap in r²SCAN is usually too narrow, so it needn't be nearer the real one than the gap without."], "caution": "Some of these results are doubtful; see the notes after them.", "values": {"filled_shells": {"Hg 5d": {"electrons_per_atom": 10.0, "centre_eV": -3.09, "lower_mark_eV": -3.8, "upper_mark_eV": -0.4}, "F 2p": {"electrons_per_atom": 5.8, "centre_eV": -1.34, "lower_mark_eV": -2.5, "upper_mark_eV": -0.5}}, "shares_within_0.3_eV_of_the_valence_band_top_percent": {"F 2p": 76, "Hg 5d": 22, "Sr 4d": 1, "the rest": 1}, "shares_within_0.3_eV_of_the_conduction_band_bottom_percent": {"F 2p": 18, "Sr 4d": 2, "the rest": 80}, "shares_of_the_highest_filled_state_percent": {"F 2p": 78, "Hg 5d": 21, "the rest": 1}, "shares_of_the_lowest_empty_state_percent": {"F 2p": 15, "Sr 4d": 1, "the rest": 84}}, "structure": {"cell": {"a": 9.079, "c": 5.745}, "sites": [["Sr", "8h", 0.2015, 0.3998, 0], ["Hg", "2a", 0, 0, 0], ["F", "4d", 0, 0.5, 0.25], ["F", "16i", 0.0987, 0.1964, 0.245]], "relaxed_in": "r²SCAN", "starting_structure": "a calculated one from the Alexandria database"}, "ground_state": {"method": "r²SCAN", "program": "our DFT code", "energy_above_hull_meV_per_atom": 6, "magnetic_order": "none"}, "notes_on_the_results": {"notes": ["The rest of the states lies in shells that aren't named, such as most elements' outer s, or in no orbital, as between the atoms. At the conduction-band bottom it is so large that the named shells are a poor description. Most metals' empty p shells aren't projected on, so their neighbours' counts and shares take in part of that weight."]}, "run_times": {"this_property": ["Our DFT code, r²SCAN single point with density of states, 2 runs (15 atoms, 5×5×5 k-mesh, 12×12×12 k-mesh for the density of states): 21 to 46 s each on 16 vCPUs.", "Of these, the runs added for the analysis of the shells (methods run: r²SCAN) used 12 vCPU-minutes.", "Of these, the runs added for the analysis of the band edges (methods run: r²SCAN) used 5.6 vCPU-minutes.", "A calculation may also rest on runs that weren't added for it."]}}